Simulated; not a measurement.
{"property": "binding of a point defect to a dislocation", "host": "InP", "host_structure": "zinc-blende", "dislocation": "30° Shockley partial", "burgers_vector": "1/6⟨112⟩, 2.41 Å long", "line": "⟨110⟩", "glide_plane": "{111}", "core": "P core", "form": "glide set, with its core atoms paired along the line", "defect": "Cr in place of In", "series": ["Substitutes for In, and its vacancy, at the 30° Shockley partial (P core) in InP, by defect", "Cr in place of In at the dislocations of InP, by dislocation"], "definition": "The defect's energy in the perfect crystal less that at its best place found at the core, each over the same cell without it, so that a positive value means attraction. The defect is defined by the atoms added and removed, and may take any shape. The main value has the Fermi level at the middle of each method's own gap, and on each side the charge that HSE06 makes stable there, among those found. The cores' own bands keep their filling.", "cell": "A periodic cell of 576 atoms, 16.7 Å long along the line, has two straight dislocations of opposite sign, joined by a ribbon of intrinsic stacking fault. Each lies 20 Å from the nearest other, and the cell was strained to cancel its mean stress, except along the line. The two cores are chemically unlike, and can carry opposite charges, which shifts each one's electrostatic potential. One dislocation takes the defect.", "method": "Plane-wave PAW DFT in our DFT code, at 0 K, with no vibrations or spin–orbit coupling. Every run has a cutoff of 330 eV (the middle of its fade, and below the program's default for many elements) and Gaussian smearing of 0.01 eV. r²SCAN relaxed the structures, at its own lattice. The values in HSE06 and a dielectric-dependent r²SCAN hybrid (10.3% exact exchange, which is 1/ε∞ in r²SCAN) are single points on those. Each supercell's energy follows our DFT code's search for lower electronic states, magnetic ones included. The reference is a perfect supercell of 576 atoms with the same length along the line. Forces are under 0.02 eV/Å, at the k-point (¼, ¼, ¼). Charged cells have Kumagai and Oba's correction, with r²SCAN's static permittivity (a mean of 12.7), and the two cells are aligned by the potential at the atoms farthest from the cores. A charge counts only where our own test finds its carriers bound to the defect, and not spread through the cell or along a core. A carrier that only a hybrid's own relaxation would trap is missed.", "search": "At the core the learned potential PET-OMat made 67 relaxations, from unlike sites and from random leaps. At each charge of the main search another learned potential relaxed 47 starts. DFT relaxed 17 structures: the lowest of those and some sites picked for their strain or bonding, and at other charges its own lowest and some with a bond opened. The perfect crystal was searched likewise, with 4 in DFT.", "known_errors": "This kind of calculation missed its small check against measurements. In Si, r²SCAN binds neutral O 44% and neutral B 90% more strongly than measured, and neutral Au 53% more weakly, though measurements average over sites. A weaker check of sites, mostly against images of nitride alloys, passed with 9 of 10: in eight cases in GaN, AlN and diamond (four from one experiment) r²SCAN puts the solute on the observed side of the core, as its size alone would, and in GaN it picks the dislocation that gathers more Al, but not the one that gathers more Mg. Binding energies in other hosts, and the charge levels, are unchecked. In 15 repeats, a cell with 1.8 times the atoms changed r²SCAN's binding by 0.025 eV (3%) on average, and by up to 0.08 eV (20%) for a charged dopant in GaAs. In 5, a longer line changed it by 0.016 eV (1%) on average. In 29 random cases, two searches from different seeds, one twice as wide and neither with exchanges of atoms, gave main values within 0.05 eV in 25. For a vacancy and an interstitial in SiC they differed by 0.6 and 0.7 eV (19 and 66%). In 6 cases the energy at some charge differed by over 0.1 eV, so the other charges and the levels are less sure. On 67 bindings in 14 semiconductors, r²SCAN in VASP differed by 0.024 eV (2%) on average, and at most by 0.18 eV (43%), for Cu in InP. That leaves out five in which VASP ended in another spin state, and those in which it gave no value. In 58 tests of r²SCAN, PBEsol and RPBE on small cells, these settings gave forces within 0.5% of those at 600 eV with the default cores.", "doubts": ["A charged defect's binding here includes the electrostatic potential of a charged line, which depends on the distance to the other core, and in a real crystal on its screening."], "charge": {"at_the_core": -1, "in_the_perfect_crystal": 0}, "binding_energy_eV": {"r²SCAN": 0.53, "HSE06": 0.81, "dielectric-dependent r²SCAN hybrid": 0.71}, "agreement": "All find attraction. They span 0.28 eV, or 41% of their mean size.", "by_charge": {"+1": {"r²SCAN at the core": "leaves holes in a band", "r²SCAN in the perfect crystal": "4 P at 2.34 Å, 2.0 μB"}, "0": {"r²SCAN at the core": "4 P at 2.34–2.44 Å, 3.0 μB", "r²SCAN in the perfect crystal": "4 P at 2.39–2.41 Å, 3.0 μB", "binding_eV": {"r²SCAN": 0.43, "HSE06": 0.46}}, "−1": {"r²SCAN at the core": "4 P at 2.44–2.52 Å, 4.0 μB", "r²SCAN in the perfect crystal": "4 P at 2.41–2.45 Å, 4.0 μB", "binding_eV": {"r²SCAN": 0.85, "HSE06": 0.93}}, "−2": {"r²SCAN at the core": "4 P at 2.45–2.52 Å, 5.0 μB, but not stable while the clean core is neutral, so the core itself may hold these carriers", "r²SCAN in the perfect crystal": "4 P at 2.43 Å, 5.0 μB, and metastable, as freeing carriers to a band gains 0.40 eV"}}, "charge_levels": {"about": "Transitions between the charges that count, in eV above the perfect crystal's valence edge, so with no shallow, hydrogen-like ones. HSE06 has only the charges that r²SCAN makes stable, or nearly so, in or near its gap, at the core or in the crystal. The core's are given only within the window in which the clean core stays neutral, as judged by the clean array's bands and by opening a bond to trap two carriers.", "r²SCAN": {"crystal's_gap": 1.03, "in_the_perfect_crystal": {"+1/0": 0.33, "0/−1": 0.84}, "window": [0.49, 0.99], "at_the_core": "none found", "binding_eV_with_the_Fermi_level_at_the_window's_ends": [0.5, 0.85]}, "HSE06": {"crystal's_gap": 1.36, "in_the_perfect_crystal": {"+1/0": 0.22, "0/−1": 0.8}, "window": [0.55, 1.29], "at_the_core": "none found", "binding_eV_with_the_Fermi_level_at_the_window's_ends": [0.68, 0.93]}}, "by_place": {"about": "r²SCAN's binding at each unlike place that it relaxed, with the charge 0 there and in the perfect crystal. It leaves out 2 where the defect didn't hold that charge or the other dislocation changed, which may be lower.", "columns": ["x from the core's middle (Å)", "y", "the clean site's volume (% over the crystal's)", "nearest atoms", "binding (eV)"], "rows": [[-0.2, -2.9, 1.2, "4 P at 2.34–2.44 Å", 0.43], [5.7, 0.6, -1.6, "4 P at 2.34–2.40 Å", 0.35], [2.0, 0.6, 0.2, "4 P at 2.37–2.45 Å", 0.34], [0.9, -6.5, -2.6, "4 P at 2.34–2.39 Å", 0.31], [-9.3, 10.7, 0.1, "4 P at 2.39–2.41 Å", 0.01, "between the dislocations"]]}, "structures_in_r²SCAN": {"about": "Of the main states. Atoms are given in Å from the guest, with z along the line, and at the core y normal to {111}. The crystal's nearest neighbours are 2.56 Å apart. A Löwdin charge depends on its basis, and suits only a comparison of the two places.", "clean_core": {"period_ang": 8.35, "in_8.35_ang_of_line": {"rings_of_3_4_5_or_7_atoms": {"5": 3}, "atoms_without_their_four_usual_neighbours": {"P bonded to 3 In and 1 P": 2}}, "shortest_and_longest_bonds_ang": {"In–P": [2.51, 2.68], "P–P": [2.24, 2.24]}, "least_and_greatest_bond_angle_deg": [89, 127]}, "at_the_core": {"ang_from_the_core's_middle": 1.9, "side": "level with its middle", "clean_site's_Voronoi_volume_percent_over_the_crystal's": 9.8, "clean_site's_neighbours": {"P": 4}, "electron's_potential_energy_at_the_clean_site_over_the_far_atoms'_eV": -0.35, "nearest_atoms": "4 P at 2.44–2.52 Å", "ang_off_its_site": 0.07, "host_atoms_that_moved_over_0.3_bonds": 0, "Lowdin_charge_e": 0.85, "moment_added_to_the_cell_muB": 4.0, "guest's_Hirshfeld_moment_muB": 3.66, "charge_correction_eV": 0.05, "atoms": ["Cr 0.00 0.00 0.00", "P 1.36 -0.91 1.81", "P -0.28 2.36 -0.71", "P 1.19 -0.68 -2.07", "P -2.00 -0.85 1.26", "In -1.47 3.32 1.31", "In 0.22 0.01 3.89", "In -2.07 -3.32 0.40", "In 2.12 3.35 -0.56", "In 1.44 -3.23 -2.03", "In 3.69 0.02 1.79", "P -2.08 -0.99 3.50", "In 1.52 -3.41 2.13", "P -0.16 2.53 3.48", "In 3.62 0.06 -2.34", "In 0.24 0.06 -4.34", "In -4.31 0.07 0.71", "P -0.97 -4.08 -1.83", "P 3.47 2.58 1.55"]}, "in_the_perfect_crystal": {"nearest_atoms": "4 P at 2.39–2.41 Å", "ang_off_its_site": 0.08, "host_atoms_that_moved_over_0.3_bonds": 0, "Lowdin_charge_e": 0.93, "moment_added_to_the_cell_muB": 3.0, "guest's_Hirshfeld_moment_muB": 2.98, "relaxation_volume_from_the_cell's_pressure_ang3": -12.3, "atoms": ["Cr 0.00 0.00 0.00", "P 1.03 -0.73 -2.03", "P -0.07 2.38 -0.12", "P -2.27 -0.73 -0.11", "P 1.12 -0.81 1.97", "In 3.55 0.01 2.04", "In 3.50 0.03 -2.11", "In 1.14 -3.32 -2.11", "In -1.23 3.37 1.98", "In 2.32 3.37 -0.07", "In -3.59 0.03 1.98", "In -2.41 -3.32 -0.06", "In 1.17 -3.36 2.04", "In -0.03 0.01 4.11", "In -3.63 0.03 -2.15", "In -0.06 0.04 -4.22", "In -1.25 3.41 -2.16"]}}, "run_times": ["r²SCAN relaxation of the host alone in the dipole's cell, with a search for lower electronic states, in our DFT code (576 atoms): 53 s on one H100.", "a search of a defect's sites and shapes, with the learned potential PET-OMat, 2 runs (576 atoms): 186 to 240 s each on 16 vCPUs (AMD EPYC).", "r²SCAN relaxation of the defect in the dipole's cell, with a search for lower electronic states, in our DFT code, 17 runs (576 atoms): 92 to 261 s each on one H100.", "relaxations with a learned potential, and not DFT, 8 runs (576 atoms): 2 to 9 s each on one shared H100.", "HSE06 single point of the defect in the dipole's cell, with a search for lower electronic states, in our DFT code, 3 runs (576 atoms): 203 to 403 s each on one H100.", "HSE06 single point of the host alone in the dipole's cell, with a search for lower electronic states, in our DFT code (576 atoms): 116 s on one H100.", "r²SCAN relaxation of carriers that the clean core traps, in the dipole's cell, with a search for lower electronic states, in our DFT code, 2 runs (576 atoms): 64 to 370 s each on one H200.", "HSE06 single point of carriers that the clean core traps, in the dipole's cell, with a search for lower electronic states, in our DFT code (576 atoms): 123 s on one H100.", "dielectric-dependent r²SCAN hybrid single point of the defect in the dipole's cell, with a search for lower electronic states, in our DFT code (576 atoms): 439 s on one H100.", "dielectric-dependent r²SCAN hybrid single point of the host alone in the dipole's cell, with a search for lower electronic states, in our DFT code (576 atoms): 146 s on one H200.", "r²SCAN relaxation of the host alone in the perfect supercell, with a search for lower electronic states, in our DFT code (576 atoms): 46 s on one H100.", "r²SCAN relaxation of the defect in the perfect supercell, with a search for lower electronic states, in our DFT code, 4 runs (576 atoms): 89 to 228 s each on one H100.", "HSE06 single point of the defect in the perfect supercell, with a search for lower electronic states, in our DFT code, 3 runs (576 atoms): 152 to 721 s each on one H100.", "HSE06 single point of the host alone in the perfect supercell, with a search for lower electronic states, in our DFT code (576 atoms): 111 s on one H200.", "dielectric-dependent r²SCAN hybrid single point of the defect in the perfect supercell, with a search for lower electronic states, in our DFT code (576 atoms): 572 s on one H100.", "dielectric-dependent r²SCAN hybrid single point of the host alone in the perfect supercell, with a search for lower electronic states, in our DFT code (576 atoms): 148 s on one H200."]}